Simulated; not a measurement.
{"formula": "AlF3", "space_group": "R-3c", "property": "point defect", "of": {"defect": "interstitial Cr"}, "method": {"name": "r²SCAN supercell at one k-point, searched from several starting structures in PBEsol, corrected for its size, and set against HSE06's band edges", "program": "VASP 6.6.1, with our DFT code for the band edges and the permittivity, and pydefect 0.10.1 for the correction", "known_error": "Twenty-nine levels of Ti to Cu, nearly all in tetrahedral semiconductors, were 0.2 eV from measured ones on average, but both in gaps of over 3.5 eV were 0.8 too high; formation energies were 0.5 eV off for Schottky and Frenkel pairs, nearly all in halides, and a like calculation of neutral oxygen vacancies was 0.8 eV off."}, "notes": ["Charges from +6 to −4 were calculated, in a supercell of 64 atoms whose images lie 9.8 Å apart. There, at one mean-value k-point, away from Γ, VASP relaxed 74 defect structures with PBEsol, and then, with r²SCAN, the best at each charge that the defect held. A relaxation stops, often at its first step in the second functional, once it is predicted to gain under 4 meV more in the first or 8 meV in the second, and that gain is counted. One that runs out of steps may have up to 50 meV left. The size correction (after Kumagai and Oba) uses a static permittivity of 4.7 to 4.9 by axis.", "The remaining notes are on the crystal's structure and ground state.", "The gap of a halide in r²SCAN is typically 25 to 35% too narrow, by our tests."], "caution": "Some of these results are doubtful; see the notes after them.", "values": {"stable_charges": null, "transition_levels": null, "formation_energy_with_fermi_level_at_valence_band_top_eV": null, "formation_energy_with_fermi_level_in_mid_gap_eV": null}, "structure": {"cell": {"a": 4.884, "c": 12.482}, "sites": [["Al", "6b", 0, 0, 0], ["F", "18e", 0.4136, 0, 0.25]], "relaxed_in": "r²SCAN", "starting_structure": "a measured one from the Crystallography Open Database"}, "ground_state": {"method": "r²SCAN", "program": "our DFT code", "energy_above_hull_meV_per_atom": 0, "magnetic_order": "none"}, "notes_on_the_results": {"notes": ["The band edges are HSE06's, by our DFT code, 10.5 eV apart. Aligned by the mean electrostatic potential, HSE06's valence-band top lies 1.17 eV below r²SCAN's, and its conduction-band bottom 0.26 eV above r²SCAN's, whose gap is 9.08 eV with the supercell's settings. Unless it is said below, a deep level stays put while those edges move, so its depth changes by that edge's shift.", "The defect's levels aren't settled, since at a charge of +6 and +5 a run didn't finish or didn't settle.", "The study goes on without counting those runs of the defect, so none of the numbers below is settled. That leaves no calculated state at a charge of +5, though one there may be stable. It may lie far lower, so any formation energy below may be far too high, and any charge beyond those that were calculated is a guess. As the Fermi level rises through the gap, the defect's charge goes from +3 to +2, then +1, then −1. (+3/+2) lies 3.84 eV above the valence-band top and 6.67 eV below the conduction-band bottom. (+2/+1) lies 5.59 eV above the valence-band top and 4.92 eV below the conduction-band bottom. (+1/−1) lies 9.57 eV above the valence-band top and 0.94 eV below the conduction-band bottom. It takes more than one electron at once (negative U), and there the charge 0 lies 0.56 eV higher.", "At a charge of +3, with three unpaired electrons and 98% of the atoms' spin on one Cr, it has 6 F at 1.85 to 2.04 Å, and one Al atom has moved 2.0 Å away from it. At a charge of +2, with four unpaired electrons and 97% of the atoms' spin on one Cr, it has 6 F at 2.02 to 2.31 Å. At a charge of +1, with five unpaired electrons and 97% of the atoms' spin on one Cr, it has 9 F at 2.16 to 2.54 Å. At a charge of −1, with five unpaired electrons and 95% of the atoms' spin on one Cr, it has 4 F at 2.06 to 2.45 Å and 1 Al at 2.37 Å, and one F atom has moved 2.6 Å away from it.", "Formation energy, not settled: 2.24 eV with the Fermi level in mid-gap (−12.11 eV at the valence-band top and 5.95 eV at the conduction-band bottom), under the conditions of growth that favour the defect most, with a chemical potential, counted from the element at 0 K, of 0.00 eV for Cr, in equilibrium with elemental Cr. Where the energy is below zero, the defect would form until it had moved the Fermi level.", "At a charge of +1 the defect can capture a hole from the valence-band top, which frees 5.59 eV. Its luminescence isn't settled, since its levels aren't, so these numbers are only for information. The atoms then move, by 3.3 amu^½ Å in mass-weighted distance, and give 1.66 eV to phonons, so the emission peaks at 3.93 eV. Of that relaxation, 0.69 eV is the correction for the cell's size, mostly for the ions' polarisation beyond it. The motion and its forces are only those within the cell. By the forces that set off that motion, the phonons' mean energy is 60 meV, and so the Huang–Rhys factor is 27. That makes the band 0.75 eV wide at half its height in the cold, and 0.82 eV at 300 K. The two states' parabolas cross 2.3 eV up, which is the classical barrier to capture without light. Any error in HSE06's gap passes into these energies.", "At a charge of +6, +4 and +2 at least one starting structure didn't settle, or rearranged the whole cell, and is left out. Where Cr has a partly filled d or f shell, its levels are less sure, since r²SCAN misplaces such a shell.", "Only its likeliest places were calculated, so a lower one may have been missed. At a charge of +3 and −1 it has pushed one Al so far that it may have taken that atom's site, and left that atom as the interstitial. The two may then cost less apart. Only the nearest neighbours are listed, so longer bonds may be left out.", "No functional gave this defect settled charges or levels, so there are none to compare."]}, "run_times": {"this_property": ["Our DFT code, r²SCAN single point (8 atoms, 5×5×5 k-mesh): 4 s on 4 vCPUs (AMD EPYC).", "Our DFT code, HSE06 single point with band energies (8 atoms, 4×4×4 k-mesh, bands at 1 k-point): 8 s on 16 vCPUs (AMD EPYC).", "Our DFT code, r²SCAN single point with band energies (8 atoms, 6×6×6 k-mesh, bands at 4 k-points): 4 s on 4 vCPUs (AMD EPYC).", "Our DFT code, r²SCAN DFPT Γ-point phonons, permittivity and Born charges with their ground state (8 atoms, 5×5×5 k-mesh, further k-points of its own for the field's response): 8 s on 16 vCPUs (AMD EPYC).", "pydefect, finite-size charge corrections, 73 runs: 2 to 5 s each on 4 vCPUs, summing to 3.2 min.", "Its runs, timed or not, include those on the perfect crystal, and any on an element, but not those behind its hull of competing phases."]}}